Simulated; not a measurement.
{"formula": "TlDyCdCl6", "space_group": "P-31c", "property": "refractive index and optical absorption", "method": {"name": "r²SCAN+rVV10 by independent particles, moved to HSE06's gap, without excitons, local fields, phonons or spin–orbit coupling", "program": "our DFT code", "known_error": "We have no test with 4f electrons held in the core, and in our tests on 54 other crystals with direct gaps over 1.2 eV, it missed the refractive index measured below the gap by 3% on average."}, "notes": ["If p, d or f levels of Tl form a band edge, spin–orbit coupling mixes them, which can brighten a weak or forbidden transition, though not one that parity forbids, and can shrink the spread between polarisations. The 4f electrons of Dy are held in the core, so every transition from or to them is missing, and the real crystal can absorb light below these onsets.", "The onsets rest on HSE06's gap, which is too narrow in such halides, and leave out excitons, which lower a real edge and so take back part of that error. In our tests on five, that gap lay from 1.5 eV under the measured edge of absorption to 0.3 above it.", "In our tests on five halides of Tl or Pb, HSE06's gap with the coupling was 0.4 to 1.0 eV narrower than the measured one.", "The remaining notes are on the crystal's structure and ground state.", "Dy is calculated as trivalent, with its 4f electrons held in the core, so their moment and levels are left out. Its PAW file is pslibrary's, regenerated with an added f projector that was set by agreement with VASP.", "The gap in r²SCAN+rVV10 is usually too narrow, but the 4f levels that are left out, above all Pr's and Tb's, can really lie inside a wide gap, and make the real one narrower still.", "The ground state's values with spin–orbit coupling are our DFT code's without it, plus the changes that VASP finds in r²SCAN, since our DFT code can't add it with our PAW files that hold 4f electrons in the core."], "values": {"refractive_index_at_long_wavelengths": 1.81, "electronic_permittivity": 3.26, "refractive_index_at_589_nm": 1.84, "refractive_index_at_589_nm_by_polarisation": {"across c": 1.85, "along c": 1.84}, "birefringence_at_long_wavelengths": 0.007, "birefringence_at_589_nm": 0.007, "abbe_number": 30, "onset_of_direct_absorption_at_1_per_μm_eV": 5.01, "onset_above_band_gap_eV": 0.34, "onset_of_direct_absorption_at_10_per_μm_eV": 5.72, "direct_absorption_at_589_nm_per_μm": 0, "efficiency_of_an_ideal_solar_cell_0.5_μm_thick_by_direct_absorption_percent": 0.0}, "structure": {"cell": {"a": 6.866, "c": 13.315}, "sites": [["Tl", "2b", 0, 0, 0], ["Dy", "2c", "1/3", "2/3", 0.25], ["Cd", "2d", "2/3", "1/3", 0.25], ["Cl", "12i", -0.0008, 0.3762, 0.136]], "relaxed_in": "r²SCAN+rVV10", "starting_structure": "a calculated one from the Alexandria database"}, "ground_state": {"method": "r²SCAN+rVV10", "program": "our DFT code", "energy_above_hull_meV_per_atom": 39, "magnetic_order_without_4f_moments": "none"}, "notes_on_the_results": {"notes": ["Every transition is moved up by 0.66 eV, which makes the least direct gap 4.67 eV, as in HSE06. That is also its band gap.", "The transition across r²SCAN+rVV10's least direct gap, at Γ, is weak: its Kane energy 2|p|²/m is 0.63 eV, as a mean over polarisations (0.00 across c and 1.9 along c). The first transition at that point whose mean Kane energy is 1 eV or more lies 1.00 eV higher.", "Direct absorption that is under 1 per μm, but can still matter in a thick piece, begins at the least direct gap of 4.67 eV.", "Some polarisation reaches 1 per μm at 4.71 eV, and at 5.10 eV all of them do, a spread of 0.40 eV. By axis, it is first reached at 5.10 eV across c and 4.71 eV along c.", "Up to 12 eV, the mean ε₂, smoothed by 0.1 eV, has peaks of 0.47 at 5.3 eV, 5.1 at 6.8 eV and 4.6 at 9.8 eV."]}, "run_times": {"this_property": ["Our DFT code, HSE06 single point with band energies (18 atoms, 12 k-points, bands at 4 k-points): 2.2 min on 16 vCPUs (Intel Xeon).", "Our DFT code, r²SCAN+rVV10 single point with independent-particle optics (18 atoms, 48 k-points, 191 bands, k·p interpolation between the k-points): 3.4 min on 4 vCPUs (Intel Xeon).", "Our DFT code, r²SCAN+rVV10 single point with independent-particle optics (18 atoms, 48 k-points, 1 k-point for the optics, 56 empty bands): 1.7 min on 4 vCPUs (Intel Xeon).", "Together these used 56 vCPU-minutes."]}}